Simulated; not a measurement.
{"formula": "ScMo2Fe9", "space_group": "R-3m", "property": "magnetic ground state among collinear orders", "method": {"name": "r²SCAN", "program": "dft", "known_error": "On metals of V to Ni other than oxides and halides in our tests, it told rightly whether a magnet has a net moment or is an antiferromagnet in 82 of 96, made strong magnets' net moments 14% too large on average, and gave moments to 13 of 22 that have no magnetic order. Its competing phases and elements may have used any of our builds. Put on one zero, their energies agreed within 0.13 meV per atom in nine of ten, but about one magnetic run in fifty ended in another state."}, "notes": ["The moments are spins alone, and a site's is that within a sphere whose radius is about 0.4 of its atom's shortest bond.", "A label such as Fe1 counts that element's sites, in the structure's order.", "The polarisation is averaged over about 0.1 eV.", "Moments that are too large can reverse the polarisation's sign, as they do in iron.", "r²SCAN puts the magnetic metals Cr, Fe and Co too low in energy beside many of their compounds, so one that has been made can seem unstable, most of all where that element is among its competing phases.", "In our tests r²SCAN made most magnetic metals' net moments too large, a few by over half. A weak moment can be several times too large, and even a large one may not be real."], "caution": "Some of these results are doubtful; see the notes after them.", "values": {"magnetic_order": "ferromagnetic", "kind_of_order_is_decided_in_this_method": true, "net_moment_μB_per_formula_unit": 20.32, "magnetisation_T": 1.49, "site_moments_μB": {"Sc": -0.43, "Mo": -0.28, "Fe1": 2.43, "Fe2": 2.65, "Fe3": 2.55}, "spin_polarisation_at_fermi_level_percent": 25, "list_of_orders": [{"order": "parallel spins", "energy_meV_per_magnetic_atom": 0}, {"order": "spins opposed in half of the Fe1–Fe3 pairs at 2.38 Å, half of the Fe2–Fe3 pairs at 2.44 Å and half at 2.46 Å", "energy_meV_per_magnetic_atom": 120}, {"order": "spins opposed in none of the Fe1–Fe3 pairs at 2.38 Å, none of the Fe2–Fe3 pairs at 2.44 Å and all at 2.46 Å", "energy_meV_per_magnetic_atom": 129}, {"order": "spins opposed in all of the Fe1–Fe3 pairs at 2.38 Å, all of the Fe2–Fe3 pairs at 2.44 Å and none at 2.46 Å", "energy_meV_per_magnetic_atom": 228}]}, "structure": {"cell": {"a": 4.827, "c": 23.631}, "sites": [["Sc", "3a", 0, 0, 0], ["Mo", "6c", 0, 0, 0.1478], ["Fe", "3b", 0, 0, 0.5], ["Fe", "6c", 0, 0, 0.3332], ["Fe", "18h", 0.1655, 0.8345, 0.2481]], "relaxed_in": "r²SCAN", "starting_structure": "a calculated one from the Alexandria database"}, "ground_state": {"method": "r²SCAN", "program": "dft", "energy_above_hull_meV_per_atom": 127}, "notes_on_the_results": {"notes": ["By their coarse meshes of k-points, the list's energies can be several meV off.", "The opposed moments on Sc and Mo are too small to count in the order's name, and over 0.5 μB they would make it ferrimagnetic.", "This is the lowest state found from 15 collinear starts. The list's distances and energies, per Fe, are from rougher runs with fewer k-points, on the structure relaxed from parallel spins. With the two compared states relaxed and with the full k-points, the best other state lies 105 meV per Fe higher. The list leaves out further states, from +135 up."]}}